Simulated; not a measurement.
{"material": "ZrZn on 6H-SiC(0001)", "family": "contacts to silicon carbide", "design": {"semiconductor": "6H-SiC", "face": "(0001)", "contact": "ZrZn"}, "name": "ZrZn on 6H-SiC(0001)", "semiconductor": "6H-SiC", "semiconductor_face": "(0001)", "contact": "ZrZn", "contact_structure": "relaxed from COD 1540230", "contact_space_group": "Pm-3m", "spin": "none, so any magnetic order is left out", "terminating_element": null, "segregated_element": null, "method": "Periodic cells of alternating semiconductor and contact, each with two interfaces and its own orientation of the contact, which takes the strain. The learned potential PET-MAD chose each cell's endings and arrangement. Our DFT code then relaxed all but the semiconductor's middle in r²SCAN (PAW, 480 eV). A barrier joins r²SCAN's Fermi level to the bulk's HSE06 band edges through the electrostatic potential in that middle, with spin–orbit coupling in the valence edge. It is the named face's, and the interface energy is the mean of that face's and the opposite one's. The interface energy is against the bulk semiconductor and the strained contact, whose strain energy is the learned potential's, at the chemical potentials given, which are in the middle of any range that is left free, and against the pure element for any added atoms. That with no reservoir has each cell at the potentials that favour it least, of those that the two crystals allow. A relaxation has settled once its forces are under 0.12 eV/Å and the next step promises under 0.03 eV, or once they are under 0.35 eV/Å and two steps have gained under 0.03 eV.", "check_against_measurements": {"summary": "This method failed its comparison with measurements on such contacts. Against 8 published barriers of cleanly laid or reacted contacts on bare 6H-SiC, it was 0.39 eV off (root mean square), and 0.18 eV too high on average. Seven more, on oxygen-covered 3C-SiC, were 0.71 eV too low. Over all 15, the difference between two contacts was 0.51 eV off, which is worse than the 0.41 eV of predicting none, and had the right sign in only 12 of 23 pairs that differ by 0.2 eV or more. Most compounds, and interface energies, are unchecked. The calculated gaps are 0.11 to 0.14 eV under the measured ones in Hara's thesis (Kyoto University). So these values are this method's, and aren't known to be a real contact's.", "properties": {}}, "notes": ["on this polar face the barrier is rough, as the potential's slope in the semiconductor's middle is followed in a straight line to the face", "every interface is clean and at 0 K; the search lets the outer 3 to 4 Å of each crystal mix, which for a reactive metal can take up most or all of the contact, as that may be only 11 Å thick", "the search is short and can miss the lowest arrangement, and the barriers have no image lowering or band bending", "the k-mesh is shifted to leave out the zone's centre, so states at a band's very edge aren't sampled; a negative barrier means that the Fermi level lies in the band, and its size is rough", "VASP supplied the band edges' small steps from the k-mesh to the true extrema, and the spin–orbit shift", "the search could add or remove outer atoms, so the element that meets the contact needn't be the one that usually ends this face"], "caution": "Some of these results are doubtful; see the notes after them.", "electron_barrier_eV": 0.98, "hole_barrier_eV": 1.93, "hse06_band_gap_eV": 2.91, "interface_energy_J_per_m2": 1.52, "interface_energy_with_no_reservoir_J_per_m2": 1.84, "values_are": "means over the cells", "cells_without_a_result": 0, "barrier_standard_error_eV": 0.19, "barrier_standard_error_is": "from the 0.27 eV by which such a contact's cells usually scatter", "chemical_potentials_against_the_elements_eV": {"Si": -0.36, "C": -0.36, "Zr": -0.33, "Zn": -0.33}, "cells": [{"contact_face": "(111)", "contact_strains_percent": [0.0, 0.0], "area_angstrom2": 57.4, "formula": "C56Si62Zn21Zr20", "electron_barrier_eV": 1.03, "hole_barrier_eV": 1.88, "interface_energy_J_per_m2": 1.51, "rough_electron_barrier_at_the_opposite_face_eV": 1.61, "k_mesh": [4, 4, 1], "largest_force_eV_per_angstrom": 0.102, "relaxation_settled": true, "thickest_mixed_layer_angstrom": 1.8, "contact_atoms": 41, "contact_atoms_over_3.6_angstrom_from_the_semiconductors": 22, "structure_from_the_learned_potential": {"lattice_angstrom": [[-1.538, 7.993, 0.0], [-6.153, -5.329, 0.0], [2.103, 0.475, 35.265]], "species": ["Zn", "Zn", "Zn", "Zr", "Zr", "Zn", "Zn", "Zr", "Si", "Zr", "Zr", "Si", "Si", "Si", "Zn", "Si", "C", "C", "C", "C", "C", "C", "C", "Si", "Si", "Si", "Si", "Si", "Si", "Si", "C", "C", "C", "C", "C", "C", "C", "Si", "Si", "Si", "Si", "Si", "Si", "Si", "C", "C", "C", "C", "C", "C", "C", "Si", "Si", "Si", "Si", "Si", "Si", "Si", "C", "C", "C", "C", "C", "C", "C", "Si", "Si", "Si", "Si", "Si", "Si", "Si", "C", "C", "C", "C", "C", "C", "C", "Si", "Si", "Si", "Si", "Si", "Si", "Si", "C", "C", "C", "C", "C", "C", "C", "Si", "Si", "Si", "Si", "Si", "Si", "Si", "C", "C", "C", "C", "C", "C", "C", "Si", "Si", "Si", "Si", "Si", "Si", "Si", "C", "C", "C", "C", "C", "C", "C", "Si", "Si", "Si", "Si", "Si", "Si", "Si", "Zn", "Zn", "Zr", "Si", "Zn", "Zr", "Zr", "Zn", "Zn", "Zn", "Zr", "Zr", "Zr", "Zn", "Zn", "Zn", "Zr", "Zr", "Zr", "Zn", "Zn", "Zn", "Zr", "Zr", "Zr", "Zn", "Zn", "Zn", "Zr", "Zr", "Zr"], "cartesian_positions_angstrom": [[-6.057, -1.945, -13.764], [-1.634, -1.191, -13.136], [-4.524, 2.401, -13.023], [-1.536, 1.93, -12.096], [-6.558, 0.172, -12.047], [-3.638, 0.074, -11.88], [-3.117, 4.372, -11.818], [-4.286, -2.738, -11.82], [-7.104, 2.802, -11.522], [-1.647, -0.883, -10.165], [-3.744, 2.031, -9.922], [-6.243, -3.455, -9.849], [-4.654, -0.81, -9.837], [-1.8, 4.407, -9.772], [-6.443, 1.309, -9.68], [-4.356, 4.69, -9.67], [-6.151, -3.548, -7.937], [-4.632, -0.891, -7.901], [-1.538, -0.879, -7.888], [-1.544, 4.43, -7.865], [-3.094, 1.787, -7.833], [-4.604, 4.447, -7.809], [-6.134, 1.773, -7.797], [-3.068, 0.004, -7.28], [-0.007, -0.009, -7.284], [-1.56, 2.652, -7.262], [-4.624, -2.659, -7.263], [-3.066, 5.37, -7.229], [-6.155, -0.006, -7.22], [-4.619, 2.663, -7.179], [-4.621, -2.665, -5.363], [-6.156, -0.009, -5.336], [-3.085, -0.007, -5.36], [-4.618, 2.669, -5.308], [-0.003, 0.01, -5.362], [-1.534, 2.66, -5.356], [-3.07, 5.332, -5.334], [-6.154, -3.553, -4.725], [-1.539, 4.434, -4.717], [-4.614, -0.89, -4.722], [-6.164, 1.777, -4.72], [-1.54, -0.882, -4.729], [-3.074, 1.768, -4.726], [-4.614, 4.45, -4.716], [-6.153, -3.553, -2.831], [-1.538, 4.441, -2.831], [-4.615, -0.888, -2.831], [-6.153, 1.776, -2.831], [-1.538, -0.888, -2.831], [-3.077, 1.776, -2.831], [-4.615, 4.441, -2.831], [-1.538, 0.888, -2.204], [-3.077, 3.553, -2.204], [-6.153, -1.776, -2.204], [-1.538, 6.217, -2.204], [-3.077, -1.776, -2.204], [-4.615, 0.888, -2.204], [-6.153, 3.553, -2.204], [-1.538, 0.888, -0.317], [-3.077, 3.553, -0.317], [-6.153, -1.776, -0.317], [-1.538, 6.217, -0.317], [-3.077, -1.776, -0.317], [-4.615, 0.888, -0.317], [-6.153, 3.553, -0.317], [-4.615, -2.664, 0.314], [-6.153, 0.0, 0.314], [-3.077, 0.0, 0.314], [-4.615, 2.664, 0.314], [0.0, 0.0, 0.314], [-1.538, 2.664, 0.314], [-3.077, 5.329, 0.314], [-4.615, -2.664, 2.206], [-6.153, 0.0, 2.206], [-3.077, 0.0, 2.206], [-4.615, 2.664, 2.206], [0.0, 0.0, 2.206], [-1.538, 2.664, 2.206], [-3.077, 5.329, 2.206], [-1.538, 0.888, 2.831], [-3.077, 3.553, 2.831], [-6.153, -1.776, 2.831], [-1.538, 6.217, 2.831], [-3.077, -1.776, 2.831], [-4.615, 0.888, 2.831], [-6.153, 3.553, 2.831], [-1.533, 0.89, 4.728], [-3.083, 3.557, 4.72], [-6.156, -1.782, 4.725], [-1.537, 6.211, 4.72], [-3.072, -1.772, 4.721], [-4.614, 0.889, 4.724], [-6.157, 3.557, 4.726], [-6.153, -3.552, 5.367], [-1.543, 4.432, 5.347], [-4.615, -0.894, 5.339], [-6.158, 1.778, 5.339], [-1.528, -0.888, 5.345], [-3.073, 1.783, 5.34], [-4.621, 4.449, 5.348], [-6.162, 1.78, 7.223], [-4.616, -0.895, 7.225], [-3.072, 1.789, 7.228], [-1.546, 4.424, 7.243], [-1.522, -0.887, 7.241], [-4.626, 4.454, 7.246], [-6.15, -3.549, 7.291], [-3.075, 0.006, 7.814], [-6.159, 0.001, 7.825], [-4.625, 2.667, 7.839], [-3.078, 5.325, 7.862], [-4.612, -2.652, 7.908], [-1.544, 2.657, 7.906], [-7.679, 2.664, 7.898], [-3.078, 0.013, 9.669], [-6.166, -0.006, 9.687], [-4.644, 2.664, 9.707], [-3.08, 5.324, 9.762], [-7.684, 2.66, 9.846], [-1.547, 2.645, 9.864], [-4.612, -2.648, 9.869], [-4.619, -0.815, 10.346], [-3.148, 1.758, 10.36], [-1.572, -0.889, 10.342], [-6.126, 1.726, 10.414], [-1.536, 4.456, 10.39], [-4.594, 4.414, 10.427], [-6.138, -3.562, 10.517], [-4.176, 0.674, 12.442], [-6.661, -0.245, 12.52], [-1.774, 2.552, 12.64], [-2.125, -0.712, 12.606], [-4.469, 3.426, 12.707], [-4.422, -2.246, 12.704], [-7.248, 2.528, 12.844], [-2.894, 5.32, 14.024], [-4.704, 1.443, 14.582], [-6.164, -3.392, 14.661], [-2.14, 0.019, 15.115], [-6.566, -0.591, 15.215], [-5.013, 3.99, 15.397], [-7.124, 2.142, 15.997], [-2.431, 2.815, 15.933], [-4.171, -1.502, 16.072], [-4.552, 1.24, 17.282], [-6.166, -3.32, 17.356], [-2.906, 5.573, 17.15], [-1.989, 0.257, 17.961], [-5.081, 3.851, 18.217], [-6.551, -0.626, 18.053], [-7.104, 2.011, 19.074], [-2.533, 2.99, 19.074], [-3.961, -1.512, 18.842], [-4.525, 1.028, 20.186], [-5.906, -3.217, 20.19], [-3.128, 5.633, 20.251], [-1.876, 0.404, 20.758], [-5.017, 3.632, 21.075], [-6.678, -0.616, 20.851]]}, "structure_relaxed_in_r2scan": {"lattice_angstrom": [[-1.538, 7.993, 0.0], [-6.153, -5.329, 0.0], [2.199, 0.529, 35.317]], "species": ["Zn", "Zn", "Zn", "Zr", "Zr", "Zn", "Zn", "Zr", "Si", "Zr", "Zr", "Si", "Si", "Si", "Zn", "Si", "C", "C", "C", "C", "C", "C", "C", "Si", "Si", "Si", "Si", "Si", "Si", "Si", "C", "C", "C", "C", "C", "C", "C", "Si", "Si", "Si", "Si", "Si", "Si", "Si", "C", "C", "C", "C", "C", "C", "C", "Si", "Si", "Si", "Si", "Si", "Si", "Si", "C", "C", "C", "C", "C", "C", "C", "Si", "Si", "Si", "Si", "Si", "Si", "Si", "C", "C", "C", "C", "C", "C", "C", "Si", "Si", "Si", "Si", "Si", "Si", "Si", "C", "C", "C", "C", "C", "C", "C", "Si", "Si", "Si", "Si", "Si", "Si", "Si", "C", "C", "C", "C", "C", "C", "C", "Si", "Si", "Si", "Si", "Si", "Si", "Si", "C", "C", "C", "C", "C", "C", "C", "Si", "Si", "Si", "Si", "Si", "Si", "Si", "Zn", "Zn", "Zr", "Si", "Zn", "Zr", "Zr", "Zn", "Zn", "Zn", "Zr", "Zr", "Zr", "Zn", "Zn", "Zn", "Zr", "Zr", "Zr", "Zn", "Zn", "Zn", "Zr", "Zr", "Zr", "Zn", "Zn", "Zn", "Zr", "Zr", "Zr"], "cartesian_positions_angstrom": [[-6.072, -2.01, -13.739], [-1.791, -1.311, -13.118], [-4.516, 2.418, -12.983], [-1.543, 1.931, -12.026], [-6.557, 0.119, -12.026], [-3.642, 0.091, -11.738], [-3.091, 4.338, -11.746], [-4.273, -2.688, -11.794], [-6.964, 2.841, -11.451], [-1.563, -0.874, -10.213], [-3.838, 2.141, -9.926], [-6.202, -3.44, -9.826], [-4.756, -0.879, -9.826], [-1.756, 4.476, -9.755], [-6.453, 1.302, -9.666], [-4.354, 4.813, -9.647], [-6.146, -3.546, -7.927], [-4.632, -0.887, -7.905], [-1.542, -0.877, -7.896], [-1.547, 4.432, -7.849], [-3.099, 1.787, -7.863], [-4.598, 4.44, -7.815], [-6.138, 1.767, -7.782], [-3.068, 0.009, -7.294], [-0.012, -0.006, -7.281], [-1.561, 2.65, -7.269], [-4.622, -2.661, -7.261], [-3.066, 5.372, -7.222], [-6.153, -0.006, -7.212], [-4.621, 2.656, -7.18], [-4.615, -2.664, -5.359], [-6.154, -0.013, -5.328], [-3.085, -0.005, -5.366], [-4.613, 2.669, -5.308], [-0.003, 0.009, -5.358], [-1.533, 2.657, -5.358], [-3.068, 5.331, -5.329], [-6.154, -3.555, -4.727], [-1.539, 4.43, -4.718], [-4.611, -0.889, -4.723], [-6.162, 1.777, -4.722], [-1.541, -0.881, -4.729], [-3.071, 1.768, -4.725], [-4.611, 4.448, -4.717], [-6.153, -3.553, -2.831], [-1.538, 4.441, -2.831], [-4.615, -0.888, -2.831], [-6.153, 1.776, -2.831], [-1.538, -0.888, -2.831], [-3.077, 1.776, -2.831], [-4.615, 4.441, -2.831], [-1.538, 0.888, -2.204], [-3.077, 3.553, -2.204], [-6.153, -1.776, -2.204], [-1.538, 6.217, -2.204], [-3.077, -1.776, -2.204], [-4.615, 0.888, -2.204], [-6.153, 3.553, -2.204], [-1.538, 0.888, -0.317], [-3.077, 3.553, -0.317], [-6.153, -1.776, -0.317], [-1.538, 6.217, -0.317], [-3.077, -1.776, -0.317], [-4.615, 0.888, -0.317], [-6.153, 3.553, -0.317], [-4.615, -2.664, 0.314], [-6.153, 0.0, 0.314], [-3.077, 0.0, 0.314], [-4.615, 2.664, 0.314], [0.0, 0.0, 0.314], [-1.538, 2.664, 0.314], [-3.077, 5.329, 0.314], [-4.615, -2.664, 2.206], [-6.153, 0.0, 2.206], [-3.077, 0.0, 2.206], [-4.615, 2.664, 2.206], [0.0, 0.0, 2.206], [-1.538, 2.664, 2.206], [-3.077, 5.329, 2.206], [-1.538, 0.888, 2.831], [-3.077, 3.553, 2.831], [-6.153, -1.776, 2.831], [-1.538, 6.217, 2.831], [-3.077, -1.776, 2.831], [-4.615, 0.888, 2.831], [-6.153, 3.553, 2.831], [-1.533, 0.888, 4.726], [-3.083, 3.554, 4.72], [-6.158, -1.775, 4.722], [-1.535, 6.211, 4.718], [-3.076, -1.775, 4.718], [-4.612, 0.887, 4.721], [-6.155, 3.559, 4.724], [-6.152, -3.546, 5.357], [-1.546, 4.433, 5.349], [-4.616, -0.894, 5.339], [-6.154, 1.779, 5.334], [-1.531, -0.893, 5.34], [-3.072, 1.781, 5.342], [-4.618, 4.448, 5.351], [-6.16, 1.779, 7.209], [-4.621, -0.895, 7.224], [-3.074, 1.784, 7.227], [-1.545, 4.426, 7.246], [-1.524, -0.891, 7.225], [-4.62, 4.448, 7.251], [-6.149, -3.543, 7.274], [-3.074, -0.0, 7.81], [-6.16, 0.007, 7.835], [-4.628, 2.661, 7.849], [-3.074, 5.328, 7.876], [-4.609, -2.654, 7.903], [-1.543, 2.654, 7.902], [-7.681, 2.665, 7.872], [-3.077, 0.002, 9.661], [-6.167, 0.008, 9.695], [-4.648, 2.656, 9.718], [-3.073, 5.32, 9.777], [-7.698, 2.657, 9.77], [-1.545, 2.64, 9.858], [-4.604, -2.648, 9.869], [-4.625, -0.802, 10.344], [-3.147, 1.745, 10.363], [-1.567, -0.886, 10.353], [-6.164, 1.756, 10.452], [-1.523, 4.449, 10.416], [-4.586, 4.401, 10.44], [-6.129, -3.592, 10.505], [-4.269, 0.659, 12.448], [-6.729, -0.336, 12.592], [-1.724, 2.464, 12.668], [-2.091, -0.602, 12.616], [-4.416, 3.445, 12.732], [-4.421, -2.29, 12.677], [-7.117, 2.448, 13.115], [-2.916, 5.342, 13.994], [-4.511, 1.414, 14.666], [-6.105, -3.301, 14.743], [-2.024, 0.004, 15.193], [-6.578, -0.483, 15.279], [-4.935, 3.976, 15.452], [-7.061, 2.207, 16.202], [-2.347, 2.8, 15.988], [-4.163, -1.476, 16.136], [-4.449, 1.247, 17.353], [-6.109, -3.252, 17.444], [-2.873, 5.576, 17.215], [-1.906, 0.29, 18.067], [-5.049, 3.823, 18.312], [-6.469, -0.573, 18.138], [-7.086, 2.009, 19.178], [-2.461, 3.024, 19.161], [-3.856, -1.515, 18.922], [-4.461, 1.001, 20.213], [-5.8, -3.205, 20.264], [-3.084, 5.633, 20.383], [-1.812, 0.459, 20.932], [-4.977, 3.578, 21.199], [-6.61, -0.629, 20.953]]}}, {"contact_face": "(111)", "contact_strains_percent": [-1.8, -1.8], "area_angstrom2": 73.8, "formula": "C72Si77Zn23Zr26", "electron_barrier_eV": 0.93, "hole_barrier_eV": 1.98, "interface_energy_J_per_m2": 1.53, "rough_electron_barrier_at_the_opposite_face_eV": 1.67, "k_mesh": [4, 4, 1], "largest_force_eV_per_angstrom": 0.064, "relaxation_settled": true, "thickest_mixed_layer_angstrom": 0.0, "contact_atoms": 49, "contact_atoms_over_3.6_angstrom_from_the_semiconductors": 30, "structure_from_the_learned_potential": {"lattice_angstrom": [[9.23, 0.0, 0.0], [-4.615, 7.993, 0.0], [1.365, -1.765, 33.607]], "species": ["Zn", "Zn", "Zn", "Zn", "Zr", "Zr", "Zr", "Zr", "Zn", "Zn", "Zn", "Zn", "Zr", "Zr", "Zr", "Zr", "Si", "Si", "Si", "Si", "Si", "C", "C", "C", "C", "C", "C", "C", "C", "C", "Si", "Si", "Si", "Si", "Si", "Si", "Si", "Si", "Si", "C", "C", "C", "C", "C", "C", "C", "C", "C", "Si", "Si", "Si", "Si", "Si", "Si", "Si", "Si", "Si", "C", "C", "C", "C", "C", "C", "C", "C", "C", "Si", "Si", "Si", "Si", "Si", "Si", "Si", "Si", "Si", "C", "C", "C", "C", "C", "C", "C", "C", "C", "Si", "Si", "Si", "Si", "Si", "Si", "Si", "Si", "Si", "C", "C", "C", "C", "C", "C", "C", "C", "C", "Si", "Si", "Si", "Si", "Si", "Si", "Si", "Si", "Si", "C", "C", "C", "C", "C", "C", "C", "C", "C", "Si", "Si", "Si", "Si", "Si", "Si", "Si", "Si", "Si", "C", "C", "C", "C", "C", "C", "C", "C", "C", "Si", "Si", "Si", "Si", "Si", "Si", "Si", "Si", "Si", "C", "C", "C", "C", "C", "C", "C", "C", "C", "Si", "Si", "Si", "Si", "Si", "Si", "Si", "Si", "Si", "Zr", "Zr", "Zr", "Zn", "Zn", "Zn", "Zr", "Zr", "Zr", "Zn", "Zn", "Zn", "Zn", "Zr", "Zr", "Zr", "Zr", "Zn", "Zn", "Zn", "Zn", "Zr", "Zr", "Zr", "Zr", "Zn", "Zn", "Zn", "Zn", "Zr", "Zr", "Zr", "Zr"], "cartesian_positions_angstrom": [[1.699, 7.942, -13.276], [4.162, 3.975, -13.321], [-2.933, 8.092, -13.354], [-0.551, 3.867, -13.231], [4.01, 6.636, -12.663], [-0.652, 6.62, -12.558], [6.314, 2.539, -12.343], [1.968, 2.743, -12.214], [-3.007, 5.286, -11.894], [-0.404, 1.321, -11.772], [1.695, 5.542, -11.476], [4.287, 1.013, -11.241], [-2.995, 7.525, -10.298], [4.241, 4.39, -10.219], [-1.12, 4.202, -10.268], [2.558, 7.83, -10.009], [-0.132, 6.84, -9.818], [5.959, 2.271, -9.735], [0.335, 1.892, -9.604], [1.51, 4.128, -9.587], [2.816, 1.975, -9.582], [-3.075, 7.126, -7.976], [4.594, 4.443, -7.933], [-1.521, 4.417, -7.943], [3.058, 7.123, -7.899], [6.15, 1.768, -7.899], [-0.004, 7.087, -7.893], [0.016, 1.777, -7.754], [1.545, 4.424, -7.739], [3.073, 1.788, -7.744], [-3.068, 5.331, -7.391], [4.625, 7.955, -7.277], [3.102, 5.357, -7.264], [-1.568, 7.967, -7.27], [4.613, 2.711, -7.241], [-0.037, 5.302, -7.251], [-1.538, 2.693, -7.254], [6.143, -0.016, -7.233], [1.54, 2.661, -7.105], [0.001, -0.009, -5.354], [7.684, 2.663, -5.348], [6.155, 5.33, -5.404], [-1.539, 7.985, -5.356], [1.537, 2.663, -5.265], [-0.006, 5.33, -5.345], [1.529, 7.997, -5.346], [4.62, 2.67, -5.341], [3.08, 5.336, -5.347], [3.081, 7.105, -4.728], [6.151, 1.783, -4.72], [4.626, 4.454, -4.739], [-3.078, 7.091, -4.741], [-0.012, 1.764, -4.713], [-1.552, 4.446, -4.738], [-0.009, 7.101, -4.722], [3.088, 1.766, -4.712], [1.54, 4.456, -4.712], [3.077, 7.105, -2.831], [6.153, 1.776, -2.831], [4.615, 4.441, -2.831], [-3.077, 7.105, -2.831], [0.0, 1.776, -2.831], [-1.538, 4.441, -2.831], [0.0, 7.105, -2.831], [3.077, 1.776, -2.831], [1.538, 4.441, -2.831], [1.538, 6.217, -2.204], [4.615, 0.888, -2.204], [3.077, 3.553, -2.204], [4.615, 6.217, -2.204], [7.692, 0.888, -2.204], [6.153, 3.553, -2.204], [-1.538, 6.217, -2.204], [1.538, 0.888, -2.204], [0.0, 3.553, -2.204], [1.538, 6.217, -0.317], [4.615, 0.888, -0.317], [3.077, 3.553, -0.317], [4.615, 6.217, -0.317], [7.692, 0.888, -0.317], [6.153, 3.553, -0.317], [-1.538, 6.217, -0.317], [1.538, 0.888, -0.317], [0.0, 3.553, -0.317], [0.0, 0.0, 0.314], [7.692, 2.664, 0.314], [6.153, 5.329, 0.314], [-1.538, 7.993, 0.314], [1.538, 2.664, 0.314], [0.0, 5.329, 0.314], [1.538, 7.993, 0.314], [4.615, 2.664, 0.314], [3.077, 5.329, 0.314], [0.0, 0.0, 2.206], [7.692, 2.664, 2.206], [6.153, 5.329, 2.206], [-1.538, 7.993, 2.206], [1.538, 2.664, 2.206], [0.0, 5.329, 2.206], [1.538, 7.993, 2.206], [4.615, 2.664, 2.206], [3.077, 5.329, 2.206], [1.538, 6.217, 2.831], [4.615, 0.888, 2.831], [3.077, 3.553, 2.831], [4.615, 6.217, 2.831], [7.692, 0.888, 2.831], [6.153, 3.553, 2.831], [-1.538, 6.217, 2.831], [1.538, 0.888, 2.831], [0.0, 3.553, 2.831], [1.543, 6.216, 4.725], [4.616, 0.893, 4.725], [3.077, 3.553, 4.72], [4.611, 6.217, 4.725], [7.692, 0.889, 4.732], [6.151, 3.55, 4.725], [-1.538, 6.218, 4.722], [1.537, 0.893, 4.725], [0.003, 3.55, 4.725], [3.076, 7.107, 5.354], [6.154, 1.776, 5.355], [4.611, 4.439, 5.345], [-3.082, 7.108, 5.334], [-0.001, 1.776, 5.355], [-1.538, 4.436, 5.335], [0.005, 7.108, 5.334], [3.076, 1.782, 5.345], [1.542, 4.438, 5.345], [-1.538, 4.432, 7.221], [0.009, 7.112, 7.22], [-3.086, 7.112, 7.22], [3.077, 1.782, 7.245], [4.61, 4.439, 7.245], [1.543, 4.44, 7.246], [6.158, 1.775, 7.264], [-0.004, 1.776, 7.265], [3.076, 7.113, 7.264], [-0.009, 5.336, 7.826], [-1.538, 7.984, 7.826], [-3.068, 5.336, 7.826], [4.62, 2.662, 7.875], [1.534, 2.663, 7.876], [3.077, 5.338, 7.874], [1.532, 7.992, 7.888], [-1.538, 2.673, 7.886], [-4.609, 7.992, 7.888], [-0.024, 5.343, 9.695], [-3.057, 5.343, 9.695], [-1.541, 7.968, 9.696], [4.632, 2.653, 9.788], [3.075, 5.353, 9.786], [1.518, 2.654, 9.789], [-4.61, 7.99, 9.824], [-1.54, 2.674, 9.823], [1.528, 7.989, 9.826], [4.648, 4.461, 10.322], [1.502, 4.464, 10.324], [3.076, 1.733, 10.328], [-1.539, 4.476, 10.402], [-3.048, 7.089, 10.406], [-0.034, 7.089, 10.408], [6.171, 1.765, 10.436], [-0.02, 1.767, 10.436], [3.076, 7.127, 10.436], [3.083, 5.246, 12.405], [1.616, 2.71, 12.399], [4.545, 2.713, 12.403], [6.082, 5.288, 12.42], [0.089, 5.284, 12.429], [3.082, 0.11, 12.456], [1.376, 7.894, 12.709], [-4.448, 7.893, 12.709], [-1.537, 2.861, 12.71], [-1.538, 6.218, 14.298], [5.6, 2.079, 14.717], [3.074, 6.453, 14.743], [0.555, 2.082, 14.702], [5.335, 4.831, 15.08], [7.701, 0.892, 15.655], [0.823, 4.835, 15.108], [3.082, 0.944, 15.173], [-1.545, 3.608, 16.054], [-3.822, 7.487, 16.051], [3.094, 3.586, 16.197], [0.755, 7.501, 16.113], [3.075, 6.17, 17.432], [5.316, 2.204, 17.398], [-1.526, 6.26, 17.196], [0.865, 2.218, 17.371], [5.416, 4.89, 18.039], [7.682, 0.89, 18.425], [0.759, 4.915, 18.094], [3.1, 0.819, 18.373], [0.785, 7.524, 19.288], [3.064, 3.504, 19.245], [-3.847, 7.55, 19.124], [-1.488, 3.569, 19.013]]}, "structure_relaxed_in_r2scan": {"lattice_angstrom": [[9.23, 0.0, 0.0], [-4.615, 7.993, 0.0], [1.415, -1.811, 33.634]], "species": ["Zn", "Zn", "Zn", "Zn", "Zr", "Zr", "Zr", "Zr", "Zn", "Zn", "Zn", "Zn", "Zr", "Zr", "Zr", "Zr", "Si", "Si", "Si", "Si", "Si", "C", "C", "C", "C", "C", "C", "C", "C", "C", "Si", "Si", "Si", "Si", "Si", "Si", "Si", "Si", "Si", "C", "C", "C", "C", "C", "C", "C", "C", "C", "Si", "Si", "Si", "Si", "Si", "Si", "Si", "Si", "Si", "C", "C", "C", "C", "C", "C", "C", "C", "C", "Si", "Si", "Si", "Si", "Si", "Si", "Si", "Si", "Si", "C", "C", "C", "C", "C", "C", "C", "C", "C", "Si", "Si", "Si", "Si", "Si", "Si", "Si", "Si", "Si", "C", "C", "C", "C", "C", "C", "C", "C", "C", "Si", "Si", "Si", "Si", "Si", "Si", "Si", "Si", "Si", "C", "C", "C", "C", "C", "C", "C", "C", "C", "Si", "Si", "Si", "Si", "Si", "Si", "Si", "Si", "Si", "C", "C", "C", "C", "C", "C", "C", "C", "C", "Si", "Si", "Si", "Si", "Si", "Si", "Si", "Si", "Si", "C", "C", "C", "C", "C", "C", "C", "C", "C", "Si", "Si", "Si", "Si", "Si", "Si", "Si", "Si", "Si", "Zr", "Zr", "Zr", "Zn", "Zn", "Zn", "Zr", "Zr", "Zr", "Zn", "Zn", "Zn", "Zn", "Zr", "Zr", "Zr", "Zr", "Zn", "Zn", "Zn", "Zn", "Zr", "Zr", "Zr", "Zr", "Zn", "Zn", "Zn", "Zn", "Zr", "Zr", "Zr", "Zr"], "cartesian_positions_angstrom": [[1.627, 7.97, -13.19], [4.025, 4.026, -13.23], [-2.998, 8.121, -13.396], [-0.519, 3.811, -13.193], [3.965, 6.696, -12.615], [-0.744, 6.591, -12.53], [6.229, 2.638, -12.38], [1.961, 2.673, -11.933], [-3.099, 5.37, -11.822], [-0.504, 1.354, -11.77], [1.699, 5.586, -11.463], [4.333, 0.894, -11.242], [-2.917, 7.627, -10.281], [4.169, 4.673, -10.024], [-1.174, 4.149, -10.32], [2.427, 7.938, -10.005], [-0.06, 6.726, -9.823], [5.718, 2.367, -9.72], [0.308, 1.952, -9.655], [1.398, 4.22, -9.585], [3.123, 2.141, -9.586], [-3.077, 7.118, -7.982], [4.602, 4.455, -7.83], [-1.528, 4.419, -7.944], [3.062, 7.118, -7.927], [6.129, 1.785, -7.91], [-0.006, 7.068, -7.902], [0.022, 1.777, -7.8], [1.562, 4.419, -7.749], [3.075, 1.784, -7.768], [-3.053, 5.339, -7.352], [4.626, 7.957, -7.294], [3.092, 5.371, -7.222], [-1.564, 7.959, -7.283], [4.611, 2.708, -7.188], [-0.042, 5.292, -7.246], [-1.545, 2.696, -7.273], [6.135, -0.016, -7.247], [1.546, 2.653, -7.126], [0.002, -0.008, -5.364], [7.687, 2.658, -5.358], [6.164, 5.334, -5.385], [-1.536, 7.985, -5.364], [1.539, 2.66, -5.28], [-0.0, 5.327, -5.343], [1.532, 7.998, -5.352], [4.62, 2.666, -5.314], [3.077, 5.341, -5.328], [3.083, 7.111, -4.724], [6.157, 1.78, -4.718], [4.629, 4.457, -4.729], [-3.076, 7.095, -4.739], [-0.011, 1.762, -4.719], [-1.546, 4.442, -4.735], [-0.007, 7.1, -4.726], [3.086, 1.763, -4.709], [1.539, 4.451, -4.709], [3.077, 7.105, -2.831], [6.153, 1.776, -2.831], [4.615, 4.441, -2.831], [-3.077, 7.105, -2.831], [0.0, 1.776, -2.831], [-1.538, 4.441, -2.831], [0.0, 7.105, -2.831], [3.077, 1.776, -2.831], [1.538, 4.441, -2.831], [1.538, 6.217, -2.204], [4.615, 0.888, -2.204], [3.077, 3.553, -2.204], [4.615, 6.217, -2.204], [7.692, 0.888, -2.204], [6.153, 3.553, -2.204], [-1.538, 6.217, -2.204], [1.538, 0.888, -2.204], [0.0, 3.553, -2.204], [1.538, 6.217, -0.317], [4.615, 0.888, -0.317], [3.077, 3.553, -0.317], [4.615, 6.217, -0.317], [7.692, 0.888, -0.317], [6.153, 3.553, -0.317], [-1.538, 6.217, -0.317], [1.538, 0.888, -0.317], [0.0, 3.553, -0.317], [0.0, 0.0, 0.314], [7.692, 2.664, 0.314], [6.153, 5.329, 0.314], [-1.538, 7.993, 0.314], [1.538, 2.664, 0.314], [0.0, 5.329, 0.314], [1.538, 7.993, 0.314], [4.615, 2.664, 0.314], [3.077, 5.329, 0.314], [0.0, 0.0, 2.206], [7.692, 2.664, 2.206], [6.153, 5.329, 2.206], [-1.538, 7.993, 2.206], [1.538, 2.664, 2.206], [0.0, 5.329, 2.206], [1.538, 7.993, 2.206], [4.615, 2.664, 2.206], [3.077, 5.329, 2.206], [1.538, 6.217, 2.831], [4.615, 0.888, 2.831], [3.077, 3.553, 2.831], [4.615, 6.217, 2.831], [7.692, 0.888, 2.831], [6.153, 3.553, 2.831], [-1.538, 6.217, 2.831], [1.538, 0.888, 2.831], [0.0, 3.553, 2.831], [1.541, 6.216, 4.723], [4.614, 0.892, 4.722], [3.076, 3.553, 4.724], [4.612, 6.215, 4.723], [7.692, 0.889, 4.727], [6.15, 3.551, 4.722], [-1.539, 6.218, 4.719], [1.539, 0.892, 4.722], [0.003, 3.552, 4.722], [3.076, 7.105, 5.351], [6.151, 1.777, 5.35], [4.611, 4.439, 5.352], [-3.081, 7.108, 5.337], [0.001, 1.777, 5.35], [-1.539, 4.437, 5.336], [0.003, 7.108, 5.337], [3.076, 1.78, 5.352], [1.541, 4.44, 5.351], [-1.54, 4.433, 7.214], [0.005, 7.111, 7.217], [-3.084, 7.109, 7.218], [3.076, 1.781, 7.257], [4.61, 4.439, 7.256], [1.541, 4.44, 7.255], [6.152, 1.776, 7.248], [-0.0, 1.776, 7.248], [3.077, 7.107, 7.249], [-0.017, 5.338, 7.836], [-1.54, 7.979, 7.843], [-3.064, 5.337, 7.841], [4.623, 2.66, 7.889], [1.529, 2.66, 7.888], [3.076, 5.34, 7.886], [1.537, 7.993, 7.876], [-1.539, 2.665, 7.872], [-4.614, 7.994, 7.878], [-0.032, 5.347, 9.702], [-3.053, 5.343, 9.71], [-1.541, 7.965, 9.712], [4.635, 2.652, 9.807], [3.076, 5.355, 9.805], [1.516, 2.656, 9.808], [-4.618, 7.997, 9.783], [-1.537, 2.658, 9.771], [1.544, 7.997, 9.78], [4.657, 4.466, 10.344], [1.488, 4.475, 10.327], [3.075, 1.725, 10.348], [-1.54, 4.434, 10.428], [-3.075, 7.104, 10.437], [-0.002, 7.108, 10.428], [6.196, 1.756, 10.454], [-0.04, 1.755, 10.46], [3.079, 7.151, 10.46], [3.048, 5.247, 12.395], [1.594, 2.746, 12.389], [4.551, 2.699, 12.4], [5.979, 5.238, 12.49], [0.115, 5.279, 12.482], [3.066, 0.224, 12.524], [1.359, 7.892, 12.819], [-4.428, 7.882, 12.835], [-1.529, 2.887, 12.855], [-1.582, 6.255, 14.123], [5.518, 2.158, 14.801], [3.048, 6.348, 14.811], [0.674, 2.168, 14.789], [5.495, 4.937, 15.221], [7.709, 0.903, 15.504], [0.614, 4.976, 15.224], [3.121, 0.759, 15.282], [-1.556, 3.521, 16.295], [-3.887, 7.549, 16.228], [3.051, 3.559, 15.289], [0.876, 7.547, 16.4], [3.091, 5.958, 17.48], [5.154, 2.264, 17.467], [-1.513, 6.294, 17.262], [1.025, 2.28, 17.428], [5.512, 4.871, 18.181], [7.643, 0.819, 18.236], [0.706, 4.933, 18.216], [3.096, 0.789, 18.685], [0.848, 7.534, 19.386], [3.05, 3.511, 19.352], [-3.932, 7.544, 19.14], [-1.468, 3.431, 19.108]]}}], "notes_on_the_results": {"notes": ["in 1 of its 2 cells the two crystals have mixed, so the interface isn't abrupt: the barrier there is that of the mixed layer found, and not of the contact's own crystal and face, and the interface energy includes the heat of that reaction, as far as this thin cell and short search let it go", "the search could add or remove atoms at the chemical potentials given, as if from a reservoir, and the interface energy includes what that gained; had the two crystals been their only source, with pure elements left over, the same cells would give 1.84 J/m², or less if those elements reacted in turn"]}, "run_times": ["structure search with the learned potential PET-MAD, 2 runs (159 to 198 atoms): 739 to 935 s each on 16 vCPUs (AMD EPYC).", "r²SCAN relaxation in our DFT code, 2 runs (159 to 198 atoms): 283 to 736 s each on 16 vCPUs (AMD EPYC, Intel Xeon).", "r²SCAN single point in our DFT code (159 atoms): 405 s on 16 vCPUs (AMD EPYC).", "r²SCAN single point in our DFT code (198 atoms): 150 s on 16 vCPUs (AMD EPYC)."]}